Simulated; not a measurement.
{"formula": "HfPt4Zn2Ga", "space_group": "P4/mmm", "property": "optical response and colour of a metal", "method": {"name": "r²SCAN", "program": "dft", "known_error": "In our tests on 21 metals, its reflectance near 633 nm missed the measured one by 4 percentage points in the median, but by 19 to 28 in copper, TiN and AuAl₂, and in an earlier test by 38 in VN."}, "notes": ["The spectrum is that of independent particles, without local fields or spin–orbit coupling. The free electrons' damping isn't calculated, but taken as 0.1 eV. The transitions between bands are smeared by 0.1 eV, and their lifetimes, which would smooth peaks and dips, are left out.", "A reflectance is a flat surface's at normal incidence, and the colour is that of its mirror reflection in daylight. They and ε are means over polarisations. The film is free-standing and has that mean ε, and the sunlight is AM1.5G. The sphere is far smaller than the wavelength, and a value for a range is a mean over photon energy.", "The lowest plasmon is taken as the first energy at which ε₁ rises through zero with an ε₂ under 2, or under 5 if that zero is sharp. The strongest peak of energy loss can lie far higher. Over 8 eV ε₁ often grazes zero, so the plasmon can be many eV wide, and another zero could have counted. Its energy hasn't been tested against measurement."], "caution": "The crystal's structure or ground state is in some doubt; see the notes after the results.", "structure": {"cell": {"a": 4.637, "c": 5.729}, "sites": [["Hf", "1a", 0, 0, 0], ["Pt", "4i", 0, 0.5, 0.2595], ["Zn", "1b", 0, 0, 0.5], ["Zn", "1c", 0.5, 0.5, 0], ["Ga", "1d", 0.5, 0.5, 0.5]], "relaxed_in": "r²SCAN", "starting_structure": "a calculated one from the Open Quantum Materials Database"}, "values": {"unscreened_plasma_energy_of_free_electrons_eV": 5.89, "least_unscreened_plasma_energy_over_polarisations_eV": 1.91, "polarisation_of_plasmon_and_onset": "across c", "lowest_plasmon_eV": 13.9, "interband_onset_eV": null, "reflectance_percent": {"450 nm": 48, "550 nm": 50, "633 nm": 52, "650 nm": 52}, "permittivity_at_633_nm": {"ε1": 0.88, "ε2": 18}, "interband_ε2": {"0.5 eV": 24, "0.75 eV": 22, "1 eV": 26, "1.25 eV": 18, "1.5 eV": 17, "2 eV": 17, "3 eV": 13, "5 eV": 8.3}, "colour_CIELAB": {"L*": 76, "a*": -2, "b*": 2, "C*": 3}, "sunlight_absorbed_by_an_opaque_piece_percent": 41, "daylight_through_a_10_nm_film_percent": 25, "width_of_hyperbolic_range_eV": 0.15, "absorption_of_a_small_sphere_in_water_um2_per_um3": {"400 to 700 nm": 15, "700 to 1350 nm": 6.0}, "mean_interband_ε2_from_800_to_2500_nm": 21}, "ground_state": {"method": "r²SCAN", "program": "dft", "energy_above_hull_meV_per_atom": 90, "magnetic_order": "none"}, "notes_on_the_results": {"notes": ["The free electrons' plasma energy is 5.89 eV (7.1 across c and 1.9 along c). The plasmon is given for light polarised across c, where the crystal conducts best. That polarisation's ε₁ first rises through zero at 2.09 eV, but with an ε₂ of 16 that is too damped to count as a plasmon. The lowest zero that is sharp, or has little loss, is the plasmon at 13.90 eV.", "For light polarised across c, the ε₂ of the transitions between bands is already over 1 at 0.3 eV, the lowest energy that is looked at, so no onset is given. A clear window, in which it stays under 1 just above the plasmon, is looked for only where the plasmon lies under 5 eV.", "At 633 nm, by axis, ε is −1.6 + 16i across c and 5.8 + 20i along c. Depending on the polarisation, it reflects 52% across c and 50% along c, a contrast of 2 points.", "The absorption of a small sphere of it in water has no strong, clear peak between 0.5 and 5 eV, but rises to 51 μm² per μm³ by 5 eV. The sphere's plasmon needs ε₁ near −3.5 and a small ε₂.", "From 0.39 eV to 0.54 eV the crystal is hyperbolic: ε₁ is negative for one polarisation and positive for another, and in both larger in size than ε₂. The loss matters least at 0.48 eV, where ε is −196 + 64i across c and 42 + 34i along c. Its lower end is set by the positive ε₁, and just beyond it ε is 32 + 32i along c. Its upper end is set by the positive ε₁, and just beyond it ε is 42 + 42i along c.", "The remaining notes are on the crystal's structure and ground state.", "Started from a learned potential's guess instead, DFT relaxes the crystal into another form, with space group P4/mmm and 15.20 Å³ per atom, which is 8 meV per atom lower, and which the energy above the hull doesn't count."]}, "run_times": {"this_property": ["r²SCAN single point with independent-particle optics (8 atoms, 490 k-points, 245-point k-mesh for the optics, 133 bands, k·p interpolation between the k-points): 62 s on 4 vCPUs (AMD EPYC)."]}}